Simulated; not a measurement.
{"step": "CH3CH2C* → CH3CHC* + H*", "face": "Mo₅Si₃(110)", "about": "Part of a network of reactions for the thermal atomic layer deposition of Mo5Si3 on itself. The slab was cut from the crystal at rev-vdW-DF2's lattice (a = 9.661, c = 4.905 Å), and is 6.8 Å thick, with its lowest 39% of atoms held and Si outermost. In rev-vdW-DF2 it had the lowest surface energy of 18 endings of 3 low-index faces that aren't polar, each in its smallest cell, at chemical potentials midway between those of the film's equilibria with its two neighbouring solids. In rev-vdW-DF2's tests of this slab with Cl, CO and an adatom, a finer k-mesh than the energies' moved an energy of adsorption by up to 0.01 eV (0.7%), a wider cell (where the site was the same) by 0.010 eV (0.5%), and more held layers by 0.11 eV (5.8%), where the percentages are of those energies' mean size.", "method": "Plane-wave PAW DFT in our DFT code. rev-vdW-DF2 made the structures and vibrations, from starts that learned potentials proposed, and r²SCAN+rVV10, optB88-vdW and RPBE are single points on those structures. optB88-vdW is close kin to rev-vdW-DF2, so their agreement shows little, and RPBE has no dispersion, so it binds large fragments too weakly. A star marks what is adsorbed. Each fragment is alone in its cell on a clean face, where a film that grows is crowded and rough. Energies are electronic, with no zero-point energy unless they say so. The slab is Mo30Si24, with its lowest 21 atoms held, in a cell of 1.01 nm² by 25 Å, with a dipole correction. Its k-mesh is 2×2 shifted for structures and 3×3 for energies, which are extrapolated from a Gaussian smearing of 0.2 eV. Each energy had a search for lower electronic states. rev-vdW-DF2's also tested for a magnet, and the other methods have spin only where it found one. Wavenumbers are with the slab held still, so by the reduced mass the stretch of a bond to one of its atoms is too low, by up to about half where that atom is much the lighter. Reactants and products are each at their lowest found, and apart, from runs that aren't among those timed here. Atoms count as bonded within 1.22 times the sum of their covalent radii plus 0.1 Å, and hollows of different stacking aren't told apart.", "search": "The learned potential PET-MAD began 18 scans and 40 guesses with the bonds half made, and refined the lowest, which it also tried at 24 other places. Another learned potential climbed from 32 copies of the lowest tops. DFT tried 1 of the lowest paths, and a lower one may exist. Moves between sites and conformers are taken to be faster than the step. One calculator jumped between all these structures, which is the likely cause of any warning on its trajectory's energy.", "known_errors": ["Against 15 barriers of small molecules on Ru, Rh, Ir and NiAl, derived from measurements (three are those of functionals that match molecular beams, one of them RPBE), the mean absolute error was 0.41 eV (46% of the mean size) in rev-vdW-DF2, 0.50 (55%) in r²SCAN+rVV10, 0.35 (39%) in optB88-vdW and 0.16 (18%) in RPBE. On average rev-vdW-DF2 put the 7 from the gas 0.56 eV (77%) too low, the 5 splittings on the surface 0.29 eV (31%) too low and the 3 recombinations 0.28 eV (22%) too high. In rev-vdW-DF2, 29 differences between them of over 0.2 eV (0.87 on average) were 58% off, and 86% had the right sign. So rev-vdW-DF2 missed our pass mark (0.2 eV and 25%, with differences under 50% off and 85% right in sign). RPBE met it. Trends between faces are barely tested. No measured case had a halogen, a precursor or a large ligand, or was on Mo or a silicide.", "A random 162 steps were searched again on PET-MAD alone, about three times as hard and from another seed. In rev-vdW-DF2 its top was over 0.1 eV lower (about 14% of a typical barrier) in 24, and that much higher in 11. Only 10 of the lower ones were converged saddles that lead to the products, and those were at most 0.5 eV lower.", "As a test of the program alone, VASP made r²SCAN+rVV10 single points on the same structures for 1099 steps of smaller fragments without spin. Its barriers differed from our DFT code's by a mean 0.004 eV (0.6% of their mean size), and by at most 0.03."], "outcome": "The top is a saddle that was converged on DFT's forces, with a negative curvature along its mode. DFT relaxations from its two sides gave the structures before and after it. Those could stop at 0.05 eV/Å, so either may be a shelf and no true minimum.", "top_above_the_reactants_eV": {"rev-vdW-DF2": 0.48, "r²SCAN+rVV10": 0.43, "optB88-vdW": 0.54, "RPBE": 0.56, "range": "0.13 eV, 26% of their mean size (0.11 eV without RPBE)"}, "reaction_energy_eV": {"rev-vdW-DF2": -0.04, "r²SCAN+rVV10": -0.03, "optB88-vdW": -0.01, "RPBE": 0.12, "range": "0.16 eV, of values near zero (0.03 eV without RPBE)", "signs": "differ, but only by RPBE's"}, "rates": {"about": "By transition-state theory, at kT/h over the highest in free energy of the top and the two sides, with no tunnelling, diffusion or count of equivalent paths. Where two fragments meet, a constant is per site, and is to be multiplied by both coverages. The adsorbate's atoms vibrate harmonically on a rigid slab, with imaginary modes and those under 50 cm⁻¹ raised to that, which understates the entropy of what is loosely bound.", "°C": [200, 300, 400], "forward": {"rev-vdW-DF2_zero_point_change_to_the_top_eV": -0.12, "rev-vdW-DF2_prefactor_over_the_top_at_300_°C_per_s": "1.8e+12", "log10_rate_constant_per_s": {"rev-vdW-DF2": [8.3, 9.1, 9.6], "r²SCAN+rVV10": [8.9, 9.5, 10.0], "optB88-vdW": [7.7, 8.5, 9.1], "RPBE": [7.5, 8.4, 9.0], "range": [1.4, 1.1, 1.0], "range_without_RPBE": [1.2, 1.0, 0.9]}}, "backward": {"rev-vdW-DF2_zero_point_change_to_the_top_eV": 0.0, "rev-vdW-DF2_prefactor_over_the_top_at_300_°C_per_s": "4.6e+12", "log10_rate_constant_per_s": {"rev-vdW-DF2": [7.1, 8.1, 8.8], "r²SCAN+rVV10": [7.8, 8.6, 9.3], "optB88-vdW": [6.7, 7.8, 8.5], "RPBE": [8.0, 8.8, 9.4], "range": [1.3, 1.0, 0.9], "range_without_RPBE": [1.1, 0.8, 0.8]}}}, "in_rev-vdW-DF2": {"apart": {"CH3CH2C*": "C to 2 Mo and 1 Si", "CH3CHC*": "C to 2 Mo and 1 Si; C to 1 Mo", "H*": "H to 2 Mo"}, "along_the_path": {"before": {"eV_against_the_top_on_the_structures_mesh": -0.05, "parting_C2–H3_Å": 1.23, "bonded": "C to 1 Mo and 2 Si; C to 1 Mo; H to 1 Mo"}, "top": {"eV_against_the_top_on_the_structures_mesh": 0.0, "parting_C2–H3_Å": 1.49, "bonded": "C to 1 Mo and 2 Si; C to 1 Mo; H to 1 Mo"}, "after": {"eV_against_the_top_on_the_structures_mesh": -0.15, "parting_C2–H3_Å": 2.08, "bonded": "C to 1 Mo and 2 Si; C to 1 Mo; H to 2 Mo"}}, "at_the_top": {"bonds_to_the_slab_Å": {"C1–Si(s)": [1.86, 1.86], "C1–Mo(s)": [2.24], "C2–Mo(s)": [2.44], "H3–Mo(s)": [1.82]}, "own_bonds_Å": {"C1–C2": 1.44, "C2–H4": 1.1, "C2–C5": 1.52, "C5–H6": 1.1, "C5–H7": 1.1, "C5–H8": 1.1}, "bader_charge_e": -1.68, "bader_charges_e": {"C1": -1.59, "C2": -0.05, "H3": -0.16, "H4": 0.04, "C5": 0.03, "H6": 0.02, "H7": 0.01, "H8": 0.01}, "work_function_eV": {"clean": 4.92, "with_it": 4.39}, "d_band_centre_of_the_bonded_atoms_when_clean_eV": -0.32, "largest_move_of_a_slab_atom_Å": 0.17, "wavenumbers_cm-1": "727i 100 155 217 290 319 446 522 639 685 925 1009 1063 1107 1210 1331 1359 1427 1434 1669 2935 2968 3004 3012", "structure_Å": "C1 0.00 0.00 0.97; C2 -0.88 -0.96 1.58; H3 -1.62 -1.78 0.58; H4 -0.38 -1.84 2.00; C5 -2.07 -0.49 2.40; H6 -1.71 -0.16 3.38; H7 -2.81 -1.29 2.54; H8 -2.57 0.37 1.91; Mo(s) -0.89 -0.95 -0.86; Si(s) -0.33 1.56 0.01; Si(s) 1.57 -0.20 0.00"}}, "run_times": ["a search for a fragment's poses with the learned potential PET-MAD (62 atoms): 443 s on 16 vCPUs (Intel Xeon).", "a search for a step's saddles with the learned potential PET-MAD (62 atoms): 898 s on 16 vCPUs (AMD EPYC).", "rev-vdW-DF2 search for a saddle and its ends in our DFT code, with the learned potential PET-MAD choosing the steps (62 atoms): 230 s on 16 vCPUs (AMD EPYC).", "rev-vdW-DF2 relaxation of a slab in our DFT code (54 atoms): 20 s on 16 vCPUs (AMD EPYC).", "rev-vdW-DF2 single point on a slab in our DFT code, with a search for lower electronic states, 3 runs (54 to 62 atoms): 17 to 181 s each on 16 vCPUs (AMD EPYC, Intel Xeon).", "r²SCAN+rVV10 single point on a slab in our DFT code, with a search for lower electronic states, 2 runs (54 to 62 atoms): 51 to 114 s each on 16 vCPUs (AMD EPYC).", "optB88-vdW single point on a slab in our DFT code, with a search for lower electronic states, 2 runs (54 to 62 atoms): 41 to 115 s each on 16 vCPUs (Intel Xeon).", "RPBE single point on a slab in our DFT code, with a search for lower electronic states, 2 runs (54 to 62 atoms): 41 to 89 s each on 16 vCPUs (Intel Xeon).", "searches for saddles and their ends with a learned potential, and not DFT (62 atoms): 17 s on one shared H100.", "rev-vdW-DF2 force constants of an adsorbate by finite differences in our DFT code, 2 runs (62 atoms): 490 to 860 s each on 16 vCPUs (AMD EPYC, Intel Xeon)."]}